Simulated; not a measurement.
{"formula": "MgFe2P2", "space_group": "I4/mmm", "property": "orbital make-up of the electronic states", "method": {"name": "r²SCAN, with Löwdin's projections of the states", "program": "our DFT code", "known_error": "In our tests on 61 crystals, our DFT code and VASP agreed within 0.05 eV on a centre and 1 point on a share nine times in ten, but another choice of orbitals often changes a share by 10 to 60% of itself, and typically moves a centre by 0.1 eV, or by 0.3 for an early metal's d and 0.7 for a metal's p."}, "notes": ["Our DFT code projects the states on free atoms' orbitals, made orthogonal by Löwdin's method, and our own script averages over energy, so counts and shares are approximate.", "A shell's centre is the mean energy of the middle 80% of its filled states, over all its element's atoms, and its marks are the means around their 10% and 90% points. Its count includes its share of the bonds, so a formally empty shell has one too.", "Energies are from the Fermi level, and states are counted down to −12 eV, or −17 for P 3p. A shell may have gaps between its marks, so its centre is a mean and needn't be a level. Weight in a distant band can pull a mark far out, and the centre too.", "Densities of states are of both spins, and are converged to about 5%, except beside narrow peaks and in dips. Those at the Fermi level are averaged over about 0.1 eV, so beside a steep edge they take in its tail.", "The rest of the states lies in shells that aren't named, such as most elements' outer s, or in no orbital, as between the atoms. Most metals' empty p shells aren't projected on, so their neighbours' counts and shares take in part of that weight.", "The remaining notes are on the crystal's structure and ground state.", "r²SCAN puts the magnetic metals Cr, Fe and Co too low in energy beside many of their compounds, so one that has been made can seem unstable, most of all where that element is among its competing phases.", "In square sheets of Fe in tetrahedra, r²SCAN gives moments that are too large, and often a gap. Real crystals with such sheets are mostly metals, with smaller moments or, as in FeSe and LiFeAs, no magnetic order.", "r²SCAN can give a metal moments that are too large, or that the real one lacks, and can choose the wrong order."], "caution": "The crystal's structure or ground state is in some doubt; see the notes after the results.", "structure": {"cell": {"a": 3.775, "c": 9.051}, "sites": [["Mg", "2a", 0, 0, 0], ["Fe", "4d", 0, 0.5, 0.25], ["P", "4e", 0, 0, 0.3754]], "relaxed_in": "r²SCAN", "starting_structure": "a calculated one from the Alexandria database"}, "values": {"filled_shells": {"Fe 3d": {"electrons_per_atom": 7.1, "centre_eV": -2.36, "lower_mark_eV": -5.1, "upper_mark_eV": -0.8}, "P 3p": {"electrons_per_atom": 3.8, "centre_eV": -5.47, "lower_mark_eV": -8.3, "upper_mark_eV": -2.8}}, "states_at_the_fermi_level_per_eV_per_atom": 0.23, "mean_states_per_eV_per_atom_in_ranges_from_the_fermi_level": {"−1.5 to 0 eV": 0.72, "−0.3 to 0 eV": 0.27, "0 to 0.3 eV": 0.51, "0 to 1.5 eV": 0.55}, "shares_at_the_fermi_level_percent": {"Fe 3d": 71, "P 3p": 13, "the rest": 16}, "states_at_the_fermi_level_per_eV_per_atom_of_its_element": {"Fe 3d": 0.41, "P 3p": 0.076}}, "ground_state": {"method": "r²SCAN", "program": "our DFT code", "energy_above_hull_meV_per_atom": 76, "magnetic_order": "antiferromagnetic"}, "notes_on_the_results": {"notes": ["Within 1.5 eV of the Fermi level the density of states, per eV and atom and averaged over about 0.1 eV, is highest (1.24) at −1.15 eV. It stays above half of that from −2.08 to −0.93 eV, which reaches beyond those 1.5 eV. Within 1.5 eV of the Fermi level it is lowest (0.20) at −0.05 eV.", "The remaining notes are on the crystal's structure and ground state.", "In its magnetic order, a distortion strains the crystal by up to 1.3%, which is averaged out in the structure that is given."]}, "run_times": {"this_property": ["Our DFT code, r²SCAN single point with density of states (10 atoms, 448 k-points, 2,548-point k-mesh for the density of states, spin-polarised): 28 s on 16 vCPUs (AMD EPYC)."]}}